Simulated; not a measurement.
{"formula": "NaCaB5O6(OH)6·5H2O", "space_group": "P-1", "property": "relaxed structure and ground state", "method": {"name": "r²SCANh", "program": "dft", "in_general": "The crystal is relaxed with density functional theory in a plane-wave PAW code, using r²SCANh, a hybrid of r²SCAN with a tenth of exact exchange, with spin. DFT starts from a learned potential's guess (PET-MAD or PET-OMat) where that lies near the starting structure, and from the starting structure too where the guess goes far. A few collinear magnetic orders are tried wherever a moment survives, and the relaxation keeps the starting symmetry unless such an order lowers it. All this is at 0 K, for perfectly ordered crystals, without zero-point energy, spin–orbit coupling, a Hubbard U or long-range dispersion forces. Here r²SCAN relaxes each crystal first and searches its magnetic orders. r²SCANh then relaxes it again on a coarser k-mesh, and its energy is corrected to the usual mesh by the change that r²SCAN shows between the two. That leaves an error of about 2 meV per atom in an insulator, and up to 20 in a metal. Where both functionals give a crystal no moments and a gap of over 0.15 eV, and r²SCAN shows that the coarser mesh displaces its structure, that is corrected in the same way."}, "structure": {"cell": {"a": 6.603, "b": 8.739, "c": 12.747, "alpha": 105.22, "beta": 90.38, "gamma": 108.94}, "sites": [["Na", "2i", 0.2456, 0.4743, 0.0011], ["Ca", "2i", 0.3035, 0.1417, 0.5261], ["H", "2i", 0.0296, 0.7873, 0.552], ["H", "2i", 0.0914, 0.5798, 0.8415], ["H", "2i", 0.0694, 0.0819, 0.7091], ["H", "2i", 0.0979, 0.1001, 0.9189], ["H", "2i", 0.1253, 0.1459, 0.1108], ["H", "2i", 0.1162, 0.3963, 0.3232], ["H", "2i", 0.1336, 0.821, 0.8162], ["H", "2i", 0.1883, 0.4323, 0.6314], ["H", "2i", 0.2981, 0.0735, 0.7296], ["H", "2i", 0.3351, 0.1888, 0.9719], ["H", "2i", 0.287, 0.5795, 0.4774], ["H", "2i", 0.3231, 0.8022, 0.0903], ["H", "2i", 0.3282, 0.7954, 0.9645], ["H", "2i", 0.4332, 0.5334, 0.6425], ["H", "2i", 0.3965, 0.3621, 0.8033], ["H", "2i", 0.494, 0.4451, 0.1788], ["B", "2i", 0.101, 0.6517, 0.2278], ["B", "2i", 0.2179, 0.7647, 0.4265], ["B", "2i", 0.213, 0.1892, 0.2752], ["B", "2i", 0.332, 0.9499, 0.2993], ["B", "2i", 0.4274, 0.8237, 0.7703], ["O", "2i", 0.0028, 0.4806, 0.8625], ["O", "2i", 0.0616, 0.1129, 0.1737], ["O", "2i", 0.0729, 0.8409, 0.4938], ["O", "2i", 0.0902, 0.6279, 0.3295], ["O", "2i", 0.1522, 0.317, 0.353], ["O", "2i", 0.1878, 0.1893, 0.9804], ["O", "2i", 0.2092, 0.8008, 0.2093], ["O", "2i", 0.2107, 0.0643, 0.3312], ["O", "2i", 0.2225, 0.1449, 0.7117], ["O", "2i", 0.2409, 0.7617, 0.8165], ["O", "2i", 0.3232, 0.4296, 0.6025], ["O", "2i", 0.3341, 0.7, 0.4916], ["O", "2i", 0.379, 0.8983, 0.3934], ["O", "2i", 0.3907, 0.7698, 0.0236], ["O", "2i", 0.4323, 0.2632, 0.2412], ["O", "2i", 0.4656, 0.9685, 0.742], ["O", "2i", 0.4829, 0.4657, 0.8567]], "relaxed_in": "r²SCANh", "starting_structure": "a measured one from the Crystallography Open Database", "before_relaxation": {"space_group": "P-1", "cell": {"a": 6.678, "b": 8.816, "c": 12.87, "alpha": 104.98, "beta": 90.36, "gamma": 109.05}, "sites": [["Na", "2i", 0.2438, 0.4774, 0.0015], ["Ca", "2i", 0.3042, 0.1422, 0.5256], ["H", "2i", 0.025, 0.807, 0.545], ["H", "2i", 0.078, 0.555, 0.842], ["H", "2i", 0.088, 0.092, 0.718], ["H", "2i", 0.113, 0.12, 0.931], ["H", "2i", 0.122, 0.134, 0.127], ["H", "2i", 0.128, 0.379, 0.331], ["H", "2i", 0.147, 0.811, 0.813], ["H", "2i", 0.229, 0.439, 0.627], ["H", "2i", 0.285, 0.086, 0.73], ["H", "2i", 0.294, 0.192, 0.973], ["H", "2i", 0.302, 0.603, 0.478], ["H", "2i", 0.336, 0.798, 0.078], ["H", "2i", 0.338, 0.809, 0.979], ["H", "2i", 0.418, 0.513, 0.634], ["H", "2i", 0.421, 0.392, 0.816], ["H", "2i", 0.487, 0.445, 0.165], ["B", "2i", 0.1005, 0.6536, 0.23], ["B", "2i", 0.2166, 0.7656, 0.4263], ["B", "2i", 0.2179, 0.1891, 0.276], ["B", "2i", 0.3315, 0.9494, 0.2998], ["B", "2i", 0.4276, 0.8263, 0.7697], ["O", "2i", 0.0025, 0.4776, 0.8597], ["O", "2i", 0.0631, 0.1132, 0.1772], ["O", "2i", 0.0735, 0.842, 0.4932], ["O", "2i", 0.0888, 0.6299, 0.3308], ["O", "2i", 0.1639, 0.3183, 0.3531], ["O", "2i", 0.185, 0.1925, 0.9794], ["O", "2i", 0.2071, 0.8015, 0.211], ["O", "2i", 0.216, 0.065, 0.3323], ["O", "2i", 0.224, 0.1462, 0.7106], ["O", "2i", 0.2405, 0.7617, 0.813], ["O", "2i", 0.3302, 0.4293, 0.6021], ["O", "2i", 0.3317, 0.7008, 0.4915], ["O", "2i", 0.3792, 0.8976, 0.3934], ["O", "2i", 0.3893, 0.7748, 0.0235], ["O", "2i", 0.4333, 0.2591, 0.2398], ["O", "2i", 0.4664, 0.9711, 0.7424], ["O", "2i", 0.487, 0.4707, 0.8586]]}}, "values": {"volume_Å3_per_atom": 8.35, "density_g_per_cm3": 2.01, "formation_energy_eV_per_atom": -1.745, "band_gap_eV": 6.76, "least_direct_gap_eV": 6.79, "magnetic_order": "none"}, "measured": ["Measured at an unlisted temperature: a = 6.678 Å, b = 8.816 Å, c = 12.870 Å, α = 104.98°, β = 90.36° and γ = 109.05° (Ghose et al., American Mineralogist 63, 160, 1978; COD 9000600). The relaxed volume is 3.0% smaller. In the measured cell, the relaxed fractional coordinates put every atom but H within 0.08 Å of its measured place, and every H within 0.29 Å. A measured place of H is often rough, above all where it was found with X-rays, which hardly see H and put it too near the atom that it is bonded to."], "notes_on_the_results": {"notes": ["Relaxed NaCaB₅O₆(OH)₆·5H₂O: space group P-1, 80 atoms in the primitive cell, 8.35 Å³ per atom, 2.01 g/cm³", "Neighbours: Na has 6 O at 2.34 to 2.44 Å [NaO₆ octahedron, angles 83 to 106°]. Ca has 8 O at 2.39 to 2.55 Å [1 more O at 3.31 Å]. H1, H3, H4, H5, H8, H13, H14, H15 and H16 have 1 O at 0.97 to 0.98 Å, and face 1 O at 1.82 to 1.93 Å (O–H···O 154 to 176°). H2, H7, H9, H10 and H12 have 1 O at 0.98 to 1.01 Å, and face 1 O at 1.57 to 1.73 Å (O–H···O 162 to 175°). H6 has 1 O at 0.96 Å, and faces 1 O at 2.07 Å (O–H···O 155°). H11 has 1 O at 0.96 Å, and faces 1 O at 2.30 Å (O–H···O 149°). B1 and B5 have 3 O at 1.35 to 1.38 Å. B2, B3 and B4 have 4 O at 1.45 to 1.50 Å. O1 has 1 H at 0.98 Å, 1 B at 1.38 Å and 2 Na at 2.40 and 2.44 Å. O2, O5 and O10 have 1 H at 0.96 to 1.01 Å and 1 B at 1.38 to 1.49 Å. O3 has 1 H at 0.97 Å, 1 B at 1.49 Å and 2 Ca at 2.49 and 2.55 Å. O4, O7, O15 and O16 have 2 B at 1.35 to 1.50 Å (120 to 123° apart). O6 and O14 have 2 H at 0.97 to 0.98 Å (106 to 110° apart) and 1 Na at 2.34 to 2.38 Å. O8 has 2 B at 1.45 and 1.46 Å (123° apart) and 1 Ca at 2.42 Å. O9 and O11 have 2 H at 0.97 to 0.98 Å (105 to 107° apart) and 1 Ca at 2.41 to 2.42 Å. O12 has 1 H at 0.96 Å, 1 B at 1.45 Å and 1 Ca at 2.39 Å. O13 has 2 B at 1.45 and 1.46 Å (121° apart) and 2 Ca at 2.49 and 2.54 Å. O17 has 2 H at 0.97 Å (106° apart) and 2 Na at 2.37 and 2.43 Å (Na–O–Na 85°). The shortest Na–Na distance is 3.24 Å and Ca–Ca 3.91 Å.", "The strongest bonds, judged by their lengths, form layers, and the shortest contact between those is H–O at 1.69 Å. Between atoms other than H it is O–O at 2.67 Å.", "DFT ends in this structure both from the starting structure and from a learned potential's guess. Those two relaxations were in r²SCAN, from whose result r²SCANh went on.", "Formation energy: −1.745 eV per atom, from bcc Na (space group Im-3m), fcc Ca (space group Fm-3m), H₂ molecules, α-rhombohedral B (space group R-3m) and O₂ molecules.", "Magnetism: no moments.", "r²SCAN had relaxed the crystal to 8.38 Å³ per atom.", "Band gap (r²SCANh): 6.76 eV, indirect, from the zone-boundary point k = (0, 0.5, −0.5) to Γ. The least direct gap is 6.79 eV, at Γ. On this structure r²SCAN's gap is 5.85 eV, and its least direct gap is 5.89 eV. Here k is in the reciprocal axes of the conventional cell."]}, "run_times": {"this_calculation": ["The learned potential PET-MAD, first guess at the structure, which DFT may not use (80 atoms): 41 s on 4 vCPUs (AMD EPYC).", "r²SCAN single point, 4 runs (80 atoms): from 6 s (6 k-points) to 35 s (64 k-points) on 16 vCPUs, summing to 79 s.", "r²SCAN relaxation, 3 runs (80 atoms): from 22 s (18 k-points, 8 steps) to 29 s (12 k-points, 9 steps) on 16 vCPUs, summing to 76 s.", "r²SCANh relaxation (80 atoms, 6 k-points, 7 steps): 61 s on 16 vCPUs (AMD EPYC).", "r²SCAN single point with band energies, 2 runs (80 atoms, 18 k-points): 25 s (bands at 37 k-points) and 79 s (bands at 93 k-points) on 16 vCPUs.", "r²SCANh single point with band energies (80 atoms, 8 k-points, bands at 1 k-point): 35 s on 32 vCPUs (AMD EPYC).", "Together these used 1.8 vCPU-hours."]}}